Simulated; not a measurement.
{"formula": "Cs3Rb4AgF8", "space_group": "C2/m", "property": "spin–orbit splittings at the band edges", "method": {"name": "r²SCAN with spin–orbit coupling", "program": "dft", "known_error": "In our tests on 11 semiconductors with no atom heavier than tellurium, r²SCAN's split-off energies were typically 5% under the measured ones (in Carrier and Wei, arXiv:cond-mat/0403409), while its gaps are usually too narrow, and its spin splittings have had only one test against measurement (Sakano et al., arXiv:1205.3005)."}, "notes": ["The bands, and so the gap, were made self-consistent with spin–orbit coupling, with no atom moved.", "The crystal has an inversion, which with time reversal keeps every level twofold, so no band's spins are split.", "Coordinates of k are in the reciprocal axes of the conventional cell.", "The remaining notes are on the crystal's structure and ground state.", "r²SCAN puts Cu's and Ag's filled d levels too high, so such a compound's gap is typically 1 to 2 eV too narrow, and can close."], "structure": {"cell": {"a": 14.077, "b": 8.024, "c": 7.965, "beta": 123.91}, "sites": [["Cs", "2a", 0, 0, 0], ["Cs", "4e", 0.25, 0.25, 0], ["Rb", "2c", 0, 0, 0.5], ["Rb", "2d", 0, 0.5, 0.5], ["Rb", "4f", 0.25, 0.25, 0.5], ["Ag", "2b", 0, 0.5, 0], ["F", "4i", 0.2269, 0, 0.7145], ["F", "4i", 0.2565, 0, 0.269], ["F", "8j", 0.0055, 0.2848, 0.2312]], "relaxed_in": "r²SCAN", "starting_structure": "a calculated one from the Alexandria database"}, "values": {"r²SCAN_gap_without_the_coupling_eV": 3.53, "r²SCAN_gap_with_the_coupling_eV": 3.49, "valence_top_at": "zone-boundary point k = (0.5, 0.5, 0)", "conduction_bottom_at": "Γ", "valence_spin_splitting_meV": 0, "valence_spin_splitting_coefficient_α_eV_Å": 0, "conduction_spin_splitting_meV": 0, "conduction_spin_splitting_coefficient_α_eV_Å": 0}, "ground_state": {"method": "r²SCAN", "program": "dft", "energy_above_hull_meV_per_atom": 53, "magnetic_order": "none"}, "notes_on_the_results": {"notes": ["Without the coupling, neither edge is a threefold level that lies clear of the other bands, so no split-off energy is given."]}, "run_times": {"this_property": ["r²SCAN+SOC single point with band energies (16 atoms, 3×3×3 k-mesh, with a search for the band edges over many further k-points): 28 s on 16 vCPUs (Intel Xeon)."]}}